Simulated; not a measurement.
{"formula": "HoCo12B6", "space_group": "R-3m", "property": "orbital make-up of the electronic states", "method": {"name": "r²SCAN, with Löwdin's projections of the states", "program": "our DFT code", "known_error": "In our tests on 61 crystals, our DFT code and VASP agreed within 0.05 eV on a centre and 1 point on a share nine times in ten, but another choice of orbitals often changes a share by 10 to 60% of itself, and typically moves a centre by 0.1 eV, or by 0.3 for an early metal's d and 0.7 for a metal's p."}, "notes": ["Our DFT code projects the states on free atoms' orbitals, made orthogonal by Löwdin's method, and our own script averages over energy, so counts and shares are approximate.", "A shell's centre is the mean energy of the middle 80% of its filled states, over all its element's atoms, and its marks are the means around their 10% and 90% points. Its count includes its share of the bonds, so a formally empty shell has one too.", "Energies are from the Fermi level, and states are counted down to −12 eV, or −17 for Ho 5d and B 2p. A shell may have gaps between its marks, so its centre is a mean and needn't be a level. Weight in a distant band can pull a mark far out, and the centre too.", "Densities of states are of both spins, and are converged to about 5%, except beside narrow peaks and in dips. Those at the Fermi level are averaged over about 0.1 eV, so beside a steep edge they take in its tail.", "The rest of the states lies in shells that aren't named, such as most elements' outer s, or in no orbital, as between the atoms. Most metals' empty p shells aren't projected on, so their neighbours' counts and shares take in part of that weight.", "The d shell of Ho is wide enough to take in part of the neighbours' states, so its weight in the filled states and at the Fermi level can be too high.", "The remaining notes are on the crystal's structure and ground state.", "Ho is calculated as trivalent, with its 4f electrons held in the core, so their moment and levels are left out. Its PAW file is pslibrary's, regenerated with an added f projector that was set by agreement with VASP.", "r²SCAN puts the magnetic metals Cr, Fe and Co too low in energy beside many of their compounds, so one that has been made can seem unstable, most of all where that element is among its competing phases.", "r²SCAN can give a metal moments that are too large, or that the real one lacks, and can choose the wrong order."], "values": {"filled_shells": {"Ho 5d": {"electrons_per_atom": 2.0, "centre_eV": -3.04, "lower_mark_eV": -7.7, "upper_mark_eV": -0.7}, "Co 3d": {"electrons_per_atom": 7.8, "centre_eV": -2.34, "lower_mark_eV": -4.9, "upper_mark_eV": -0.5}, "B 2p": {"electrons_per_atom": 2.7, "centre_eV": -4.45, "lower_mark_eV": -6.9, "upper_mark_eV": -2.0}}, "states_at_the_fermi_level_per_eV_per_atom": 0.59, "mean_states_per_eV_per_atom_in_ranges_from_the_fermi_level": {"−1.5 to 0 eV": 1.2, "−0.3 to 0 eV": 0.8, "0 to 0.3 eV": 0.48, "0 to 1.5 eV": 0.6}, "shares_at_the_fermi_level_percent": {"Co 3d": 81, "B 2p": 9, "Ho 5d": 2, "the rest": 8}, "states_at_the_fermi_level_per_eV_per_atom_of_its_element": {"Ho 5d": 0.26, "Co 3d": 0.75, "B 2p": 0.16}}, "structure": {"cell": {"a": 9.332, "c": 7.346}, "sites": [["Ho", "3a", 0, 0, 0], ["Co", "18g", 0.3676, 0, 0.5], ["Co", "18h", 0.0905, 0.9095, 0.3664], ["B", "18h", 0.1495, 0.8505, 0.6193]], "relaxed_in": "r²SCAN", "starting_structure": "a calculated one from the Materials Project"}, "ground_state": {"method": "r²SCAN", "program": "our DFT code", "energy_above_hull_meV_per_atom": 26, "magnetic_order_without_4f_moments": "ferromagnetic"}, "notes_on_the_results": {"notes": ["Within 1.5 eV of the Fermi level the density of states, per eV and atom and averaged over about 0.1 eV, is highest (1.42) at −1.40 eV. Within 1.5 eV of the Fermi level it is lowest (0.40) at the upper end of that range."]}, "run_times": {"this_property": ["Our DFT code, r²SCAN single point with density of states (19 atoms, 7×7×7 k-mesh, 12×12×12 k-mesh for the density of states, spin-polarised): 88 s on 16 vCPUs (AMD EPYC)."]}}